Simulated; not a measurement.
{"formula": "(NH4)2Mg3(HPO4)4·8H2O", "space_group": "P-1", "property": "band gap", "method": {"name": "HSE06, without phonons or spin–orbit coupling, but for the values that name the coupling", "program": "dft"}, "notes": ["HSE06's band edges were sought on its k-mesh, at points where the ground state's bands lie at or near their edges, and where its own levels pointed to a narrower gap. So a place that symmetry doesn't fix is usually taken from those bands, and is only rough.", "Coordinates of k are in the reciprocal axes of the conventional cell."], "values": {"band_gap_eV": 7.13, "gap_type": "indirect, but nearly direct", "valence_top_at": "near k = (0.29, −0.37, 0.02)", "conduction_bottom_at": "Γ", "least_direct_gap_eV": 7.14, "least_direct_gap_at": "Γ", "band_gap_with_spin_orbit_eV": 7.13}, "structure": {"cell": {"a": 6.658, "b": 7.552, "c": 10.673, "alpha": 105.26, "beta": 96.99, "gamma": 98.3}, "sites": [["N", "2i", 0.3149, 0.5292, 0.2099], ["H", "2i", 0.0154, 0.7774, 0.7222], ["H", "2i", 0.1014, 0.8207, 0.4134], ["H", "2i", 0.1522, 0.3782, 0.7309], ["H", "2i", 0.1841, 0.2691, 0.9093], ["H", "2i", 0.1786, 0.4344, 0.18], ["H", "2i", 0.2665, 0.0511, 0.2342], ["H", "2i", 0.2883, 0.8795, 0.1166], ["H", "2i", 0.2995, 0.9645, 0.4167], ["H", "2i", 0.3025, 0.6335, 0.2918], ["H", "2i", 0.3036, 0.1189, 0.6572], ["H", "2i", 0.3248, 0.0658, 0.7875], ["H", "2i", 0.3425, 0.5863, 0.134], ["H", "2i", 0.3791, 0.2178, 0.9784], ["H", "2i", 0.4312, 0.459, 0.2316], ["Mg", "1a", 0, 0, 0], ["Mg", "2i", 0.3371, 0.7644, 0.5995], ["P", "2i", 0.2021, 0.303, 0.4682], ["P", "2i", 0.2457, 0.6588, 0.871], ["O", "2i", 0.0162, 0.7796, 0.6288], ["O", "2i", 0.0627, 0.7629, 0.8723], ["O", "2i", 0.1467, 0.4412, 0.827], ["O", "2i", 0.1599, 0.2553, 0.5945], ["O", "2i", 0.1971, 0.966, 0.1492], ["O", "2i", 0.2301, 0.1709, 0.9438], ["O", "2i", 0.2531, 0.84, 0.4271], ["O", "2i", 0.2586, 0.5069, 0.4806], ["O", "2i", 0.3548, 0.1892, 0.4038], ["O", "2i", 0.3713, 0.7011, 0.0078], ["O", "2i", 0.3808, 0.0482, 0.7056], ["O", "2i", 0.3762, 0.6926, 0.7695]], "relaxed_in": "r²SCAN+rVV10", "starting_structure": "a measured one from the Crystallography Open Database"}, "ground_state": {"method": "r²SCAN+rVV10", "program": "dft", "energy_above_hull_meV_per_atom": 0, "band_gap_eV": 5.82, "magnetic_order": "none"}, "notes_on_the_results": {"notes": ["Spin–orbit coupling doesn't change the gap in r²SCAN on this structure, and so is taken not to change HSE06's."], "on_the_method": {"known_error": "In our tests on 19 crystals other than halides to which it gave over 6 eV, HSE06 missed the measured gap, mostly an edge of absorption, by 0.65 eV on average, and was usually too narrow."}}, "run_times": {"this_property": ["HSE06 single point with band energies (61 atoms, 12 k-points, bands at 7 k-points): 54 s on 16 vCPUs (AMD EPYC).", "r²SCAN single point, 2 runs (61 atoms): 10 s (24 k-points) and 21 s (96 k-points) on 16 vCPUs (AMD EPYC).", "r²SCAN single point with band energies, 2 runs (61 atoms, 24 k-points): 14 s (bands at 22 k-points) and 26 s (bands at 91 k-points) on 16 vCPUs (AMD EPYC).", "r²SCAN+SOC single point with band energies (61 atoms, 24 k-points, with a search for the band edges over many further k-points): 43 s on 16 vCPUs (AMD EPYC).", "Together these used 45 vCPU-minutes.", "Of these, the runs added for a study of the band edges with spin–orbit coupling (methods run: r²SCAN, r²SCAN+SOC) used 30 vCPU-minutes.", "A calculation may also rest on runs that weren't added for it."]}}